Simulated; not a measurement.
{"formula": "Cs2TlInI4", "space_group": "P2/m", "property": "refractive index and optical absorption", "method": {"name": "r²SCAN+rVV10 by independent particles, moved to HSE06's gap, without excitons, local fields, phonons or spin–orbit coupling", "program": "dft", "known_error": "In our tests on 54 crystals with direct gaps over 1.2 eV, it missed the refractive index measured below the gap by 3% on average, while Abbe numbers were about a quarter too high, and absorption near the edge was often only half the measured."}, "notes": ["If p, d or f levels of Tl and I form a band edge, spin–orbit coupling mixes them, which can brighten a weak or forbidden transition, though not one that parity forbids, and can shrink the spread between polarisations.", "The onsets share the error of HSE06's gap. In our tests on ten halides of Tl or Pb, HSE06 without spin–orbit coupling missed the measured gap by 0.3 eV on average, either way.", "In our tests on five halides of Tl or Pb, HSE06's gap with the coupling was 0.4 to 1.0 eV narrower than the measured one.", "Coordinates of k are in the reciprocal axes of the conventional cell.", "The remaining notes are on the crystal's structure and ground state.", "Without spin–orbit coupling, the gap in r²SCAN+rVV10 of a halide of Tl or Pb is typically about 10% too narrow.", "With spin–orbit coupling a gap in r²SCAN+rVV10 is usually too narrow, so it needn't be nearer the real one than the gap without."], "caution": "Some of these results are doubtful; see the notes after them.", "values": {"refractive_index_at_long_wavelengths": 2.01, "electronic_permittivity": 4.03, "refractive_index_at_589_nm": 2.1, "refractive_index_at_589_nm_by_polarisation": {"perpendicular to the ab plane": 2.08, "along a": 2.11, "along b": 2.11}, "birefringence_at_long_wavelengths": 0.031, "birefringence_at_589_nm": 0.039, "abbe_number": 14, "onset_of_direct_absorption_at_1_per_μm_eV": 3.58, "onset_above_band_gap_eV": 0.42, "onset_of_direct_absorption_at_10_per_μm_eV": 4.18, "direct_absorption_at_589_nm_per_μm": 0, "efficiency_of_an_ideal_solar_cell_0.5_μm_thick_by_direct_absorption_percent": 1.2}, "structure": {"cell": {"a": 8.908, "b": 5.144, "c": 8.991, "beta": 109.3}, "sites": [["Cs", "1a", 0, 0, 0], ["Cs", "1e", 0.5, 0.5, 0], ["Tl", "1f", 0, 0.5, 0.5], ["In", "1g", 0.5, 0, 0.5], ["I", "2m", 0.2417, 0, 0.7225], ["I", "2n", 0.2602, 0.5, 0.2781]], "relaxed_in": "r²SCAN+rVV10", "starting_structure": "a calculated one from the Alexandria database"}, "ground_state": {"method": "r²SCAN+rVV10", "program": "dft", "energy_above_hull_meV_per_atom": 58, "magnetic_order": "none"}, "notes_on_the_results": {"notes": ["Every transition is moved up by 0.45 eV, which makes the least direct gap 3.29 eV, as in HSE06. The band gap in HSE06 is 3.16 eV, and without phonons nothing is absorbed between the two.", "The transition across r²SCAN+rVV10's least direct gap, at the zone-boundary point k = (0, 0, 0.5), is weak: its Kane energy 2|p|²/m is 0.44 eV, as a mean over polarisations. The first transition at that point whose mean Kane energy is 1 eV or more lies 1.13 eV higher.", "Some polarisation reaches 1 per μm at 3.37 eV, and at 3.68 eV all of them do, a spread of 0.30 eV. The first polarisation lies perpendicular to the ab plane and the last along a, 89° apart.", "Up to 10 eV, the mean ε₂, smoothed by 0.1 eV, has peaks of 8.8 at 5.3 eV, 8.0 at 5.8 eV and 2.8 at 8.7 eV.", "Sunlight (AM1.5G) offers 1.2 mA/cm² above the band gap of 3.16 eV, of which a film 500 nm thick on a mirror, with no reflection at its front, absorbs 0.5 by direct transitions. With only the radiative loss of a perfect absorber with that gap, a film's efficiency would be 1.2%.", "Spin–orbit coupling, which is left out, narrows the least direct gap by 0.20 eV, and may move the onsets by as much."]}, "run_times": {"this_property": ["HSE06 single point with band energies (8 atoms, 45 k-points, bands at 8 k-points): 30 s on 16 vCPUs (Intel Xeon).", "r²SCAN+rVV10 single point with independent-particle optics (8 atoms, 48 k-points, 120 bands, k·p interpolation between the k-points): 2.1 min on 4 vCPUs (Intel Xeon).", "r²SCAN+rVV10 single point with independent-particle optics (8 atoms, 48 k-points, 1 k-point for the optics, 24 empty bands): 51 s on 4 vCPUs (Intel Xeon).", "Together these used 20 vCPU-minutes."]}}